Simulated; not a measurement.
{"formula": "BaAgF6", "space_group": "R-3m", "property": "band gap", "method": {"name": "HSE06, without phonons or spin–orbit coupling", "program": "The DFT code, with its own PAW data", "known_error": "We have no test on such magnets, and in our tests on 44 magnetic insulators of 3d metals HSE06 missed the measured gap by 0.7 eV on average."}, "notes": ["The remaining notes are on the crystal's structure and ground state.", "Without a U, r²SCAN can turn an insulating oxide or halide with moments into a metal.", "r²SCAN can give a metal moments that are too large, or that the real one lacks, and can choose the wrong order."], "caution": "The crystal's structure or ground state is in some doubt; see the notes after the results.", "structure": {"cell": {"a": 5.261, "c": 15.301}, "sites": [["Ag", "3a", 0, 0, 0], ["Ba", "3b", 0, 0, 0.5], ["F", "18h", 0.1634, 0.8366, 0.7459]], "relaxed_in": "r²SCAN", "starting_structure": "a calculated one from the Alexandria database"}, "values": {"band_gap_eV": 0.93, "gap_type": null, "least_direct_gap_eV": null, "sizes_of_the_largest_moments_within_atomic_spheres_μB": {"Ag": 0.44}}, "ground_state": {"method": "r²SCAN", "program": "dft", "energy_above_hull_meV_per_atom": 88, "band_gap_eV": 0.0, "magnetic_order": "ferromagnetic", "kind_of_order_is_decided_in_this_method": false}, "notes_on_the_results": {"notes": ["By itself the majority spin has a gap of 0.93 eV, and the minority spin one of 3.44.", "The band edges were sought over the whole zone, but the least direct gap wasn't.", "HSE06's state is the lowest that the DFT code found in a search among other orbitals, spin states and valences, in the ground state's cell and magnetic order.", "It lies 21 meV per atom below the state that HSE06 reaches without a search, which has no gap.", "Its orbitals appear to be complex ones, which carry currents even without spin–orbit coupling, since the DFT code gave up the symmetry between k and −k for them.", "Exact exchange can favour those in a structure that is held symmetric, whereas a distortion might favour real orbitals, with another gap.", "The search can miss a lower state, and doesn't try orders of the charges or orbitals that need a larger cell.", "The gap is from a k-mesh of 125 points, and changes by under 1% on one of 343.", "The structure was relaxed as a metal's, since r²SCAN leaves it no gap.", "The remaining notes are on the crystal's structure and ground state.", "The crystal lies 88 meV per atom above another structure of this formula, one from our own calculations in space group C2/m.", "The magnetic order is undecided, since the lowest states are too close to rank with confidence.", "The Ag ions lie on a symmetry axis and, by a rough count from the net moment, may have their d level partly filled. Uniform strains that split it led to no clearly lower state, but no run started from a Jahn–Teller distortion that alternates from ion to ion. So r²SCAN could have missed a gap that needs such a distortion, or an order of the orbitals or charges."]}, "run_times": {"this_property": ["HSE06 single point (8 atoms, 5×5×5 k-mesh, spin-polarised): 38 s on 16 vCPUs (Intel Xeon).", "HSE06 search for a lower state of the electrons (8 atoms, 5×5×5 k-mesh, spin-polarised): 14 min on 16 vCPUs (Intel Xeon).", "HSE06 single point with a search for the band edges (8 atoms, 5×5×5 k-mesh, spin-polarised): 4.2 min on 16 vCPUs (Intel Xeon).", "HSE06 single point with a search for the band edges, on a denser k-mesh (8 atoms, 7×7×7 k-mesh, spin-polarised): 5.2 min on 16 vCPUs (Intel Xeon).", "Together these used 6.3 vCPU-hours."]}}